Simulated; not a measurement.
{"material": "amorphous SiO₂/largely crystalline HfO₂ with an oxide layer of 75% Sr and 25% Eu", "family": "dipole layers between amorphous silica and largely crystalline hafnia", "design": {"dopant": "Eu", "codopant": "Sr", "share": 75}, "added_cations_1e14_per_cm2": {"Eu": 1.81, "Sr": 5.44}, "method": "Learned potentials made this structure. NEP89 quenched the two films, and PET-MAD relaxed them, and then, with every mass set to 25 u, melted the middle of the stack at 5000 K, held it at 3200 K for 4.5 ps, cooled it to 1400 K in 9 ps and then to 100 K, and relaxed it. r²SCAN in VASP at 420 eV (PAW, Γ point, dipole correction) then relaxed it for up to 12 steps, towards 0.12 eV/Å. Atoms tagged 0 stayed where the potentials put them, and those tagged 2 moved as one body. A threshold shift is the vacuum step of a blank, which is the same stack with a layer of HfO₂, less this stack's. The learned potential is poor for open 4f shells, so it melted Y in place of Eu, and only the DFT relaxation tells the two apart. There Eu is trivalent, with its 4f electrons held in the core, so their levels are left out of the gap. Our DFT code has no PAW file of Eu, Gd or Yb with 4f in the core, so VASP calculated these cells. The undoped ones are our DFT code's.", "check_against_measurements": "This method missed its check: for six elements, differences between mean shifts were 0.32 V off, where 0.25 was allowed and predicting no change gives 0.44. That supports a large change's direction, and not its size. The other quantities are unchecked. No measured shift was compared for Eu. Measured with Sr alone, in other stacks: the most negative of five caps of unknown dose (Kirsch et al., Applied Physics Letters, 2008), whose shifts were 0.25 to 0.6 V in size (Sivasubramani et al., VLSI Symposium 2007).", "limits": "There is no silicon channel, gate metal or fixed charge, and the layer was put at the interface by hand. The potentials have no explicit long-range electrostatics. PET-MAD's energies favour large dipoles more than r²SCAN's do, so it probably exaggerates differences between layers. The slab's free faces can set its gap. The melt's height is fixed by an assumed volume for each oxide, which the added thickness mostly repeats.", "note": "This is one small glass. Its step scatters from glass to glass by 0.6 to 1.2 V, depending on the layer, so only the mean of many is a prediction. A state's shares are of its weight inside VASP's PAW spheres, and another division would give other shares.", "zero_of_the_shifts": "The blank only adds HfO₂ to HfO₂, which should shift nothing, yet its vacuum step lies 0.26 ± 0.05 V from that of the stack with no layer, for an unknown cause. So the zero of these shifts is unsure by about that much, and those from the blank were mostly more negative than the measured ones.", "threshold_shift_of_all_cells_V": {"mean": -1.008, "standard_error": 0.083, "cells": 128, "mean_from_the_stack_with_no_layer": -0.743}, "r2SCAN": {"vacuum_step_hafnia_less_silica_eV": -0.114, "slab_gap_eV": 4.138, "highest_filled_state_shares": {"Si": 0.0, "O": 0.93, "Hf": 0.04, "Sr": 0.0, "Eu": 0.02}, "lowest_empty_state_shares": {"Si": 0.44, "O": 0.52, "Hf": 0.0, "Sr": 0.03, "Eu": 0.01}, "threshold_shift_V": -0.508, "largest_force_left_eV_per_angstrom": 0.481, "dopants": {"Eu": {"effective_coordination_number": 5.89, "oxygen_bond_angstrom": 2.321, "share_of_its_oxygens_on_Si": 0.77, "share_of_its_oxygens_on_Hf": 0.31}, "Sr": {"effective_coordination_number": 5.6, "oxygen_bond_angstrom": 2.533, "share_of_its_oxygens_on_Si": 0.68, "share_of_its_oxygens_on_Hf": 0.42}}, "Si_O_Si_bridges": 39, "oxygens_on_one_Si": 18, "O_O_bonds": 0}, "structure_from_the_learned_potentials": {"cell_angstrom": [10.5, 10.5, 29.0], "elements": "Si O O Si Si O O O O Si O O O Si O Si O Si O O O O Si O Si Si Si Si O O Si O O O Si Si Si Si O O O O Si O O O Si O O O O O O O O Si O O O O O O O O O Si O Si O Si O Si O O O Hf O O Hf O Hf Hf Hf O O Hf Hf O Hf O O O Hf O Hf O O O O O Hf Hf O O Hf O Hf O O O O O O Hf Hf O O Hf O O O O O Hf O Hf O O O Hf O Hf O O O Hf Hf O O Hf O O O O O Sr Sr O O O O Sr O Sr Sr O Eu O Sr Eu O", "tags": "01111010111010101101110001110011001101001000010100111111110111100010000121221121212121122221121111212221221111211112212212112222221221121211212111111111111111111", "positions_angstrom": [[6.169, 8.598, 8.388], [8.941, 9.656, 12.147], [9.648, 3.032, 9.81], [9.833, 9.869, 10.843], [10.112, 5.304, 12.167], [3.147, 6.063, 6.629], [2.694, 5.231, 10.763], [7.966, 6.501, 5.886], [5.273, 8.482, 9.805], [7.888, 5.822, 16.176], [6.381, 1.796, 14.741], [3.481, 0.656, 8.049], [8.735, 7.197, 15.955], [1.668, 5.991, 7.319], [6.078, 9.621, 12.059], [1.436, 3.488, 6.02], [5.348, 6.876, 13.836], [2.146, 9.247, 11.909], [7.749, 8.847, 8.579], [3.606, 2.907, 11.896], [5.172, 0.763, 10.07], [0.913, 10.161, 11.331], [9.06, 3.06, 6.366], [9.16, 4.525, 7.01], [2.323, 1.757, 8.236], [9.471, 3.166, 11.433], [7.246, 0.918, 15.772], [1.673, 6.47, 10.401], [2.502, 4.258, 5.007], [5.231, 5.897, 5.229], [8.656, 7.716, 9.404], [8.674, 4.565, 11.755], [0.892, 1.212, 8.758], [1.892, 6.64, 8.799], [5.066, 9.825, 10.859], [1.578, 9.455, 15.115], [6.396, 6.218, 6.373], [5.654, 5.359, 14.318], [6.425, 4.864, 7.31], [9.197, 1.808, 7.399], [10.118, 6.08, 13.536], [5.918, 7.503, 7.228], [6.14, 3.351, 6.733], [2.119, 2.193, 6.684], [5.834, 2.175, 7.803], [2.82, 2.927, 9.277], [3.899, 4.96, 5.656], [2.127, 7.713, 11.356], [10.445, 3.09, 5.425], [4.702, 3.563, 5.984], [0.422, 3.819, 12.065], [3.517, 9.84, 11.336], [0.189, 6.084, 10.86], [9.282, 1.877, 12.328], [7.248, 5.423, 14.737], [3.382, 3.796, 10.5], [0.644, 0.66, 17.976], [9.261, 0.53, 9.832], [7.493, 2.953, 5.85], [5.006, 4.122, 10.414], [7.786, 7.066, 10.568], [9.967, 8.53, 9.942], [2.149, 9.602, 13.511], [9.209, 6.753, 8.217], [0.376, 6.528, 6.398], [5.028, 0.92, 8.467], [6.85, 5.851, 17.411], [9.854, 1.72, 8.881], [5.696, 10.062, 7.967], [9.309, 6.097, 6.768], [1.32, 4.409, 7.38], [5.285, 3.292, 11.872], [7.378, 10.113, 22.176], [3.831, 0.726, 18.258], [2.124, 2.378, 23.941], [5.628, 3.749, 22.466], [6.393, 0.619, 17.123], [2.134, 6.223, 20.02], [3.88, 6.333, 23.569], [5.758, 0.978, 19.912], [2.128, 3.748, 22.468], [5.528, 9.981, 18.563], [9.127, 8.999, 22.468], [7.671, 10.059, 14.937], [5.63, 5.187, 23.992], [7.434, 2.113, 19.933], [0.183, 1.784, 16.427], [7.376, 7.587, 21.984], [0.38, 6.334, 23.569], [0.375, 7.586, 21.984], [9.128, 7.629, 23.942], [5.561, 8.789, 20.366], [2.202, 9.887, 18.477], [5.63, 10.438, 23.991], [2.182, 4.818, 18.488], [0.674, 8.483, 18.204], [0.286, 3.178, 18.142], [9.234, 3.464, 20.341], [2.125, 7.628, 23.944], [1.3, 7.877, 15.252], [2.127, 8.998, 22.47], [7.38, 6.334, 23.568], [3.872, 7.586, 21.985], [0.33, 5.794, 18.357], [0.378, 1.085, 23.566], [0.378, 10.112, 22.178], [0.344, 1.914, 19.813], [5.779, 6.245, 19.987], [2.082, 0.868, 20.041], [5.547, 4.49, 12.917], [0.374, 2.336, 21.982], [3.953, 3.421, 18.26], [7.345, 3.505, 18.479], [9.188, 4.552, 18.585], [7.398, 7.607, 19.891], [9.128, 10.437, 23.992], [3.871, 2.336, 21.982], [5.602, 4.741, 18.666], [0.38, 4.863, 22.179], [2.128, 10.436, 23.992], [2.113, 3.426, 20.195], [5.625, 2.379, 23.937], [3.938, 5.945, 18.321], [3.891, 7.334, 19.889], [2.131, 5.186, 23.993], [3.878, 1.085, 23.567], [9.125, 2.379, 23.938], [3.878, 4.862, 22.178], [5.626, 7.628, 23.94], [9.128, 3.75, 22.466], [5.536, 3.508, 20.347], [7.379, 1.085, 23.565], [3.877, 10.112, 22.178], [2.192, 8.728, 20.286], [9.023, 1.005, 19.634], [5.627, 9.0, 22.467], [3.815, 2.085, 19.829], [7.373, 2.338, 21.981], [8.817, 6.191, 19.666], [0.341, 7.362, 19.791], [9.129, 5.188, 23.992], [9.168, 8.618, 20.354], [7.379, 4.865, 22.176], [4.762, 4.763, 15.488], [2.087, 5.225, 16.531], [9.137, 9.399, 17.145], [7.957, 7.906, 13.603], [0.311, 10.487, 15.24], [6.395, 2.223, 11.842], [8.704, 1.548, 16.254], [2.655, 9.838, 16.252], [3.7, 7.058, 16.086], [9.069, 4.722, 16.508], [5.643, 6.498, 11.272], [1.243, 1.686, 13.077], [7.107, 8.724, 18.278], [7.438, 0.705, 12.902], [3.963, 8.612, 18.283], [4.109, 2.392, 15.994], [0.305, 6.06, 15.718], [1.601, 2.46, 15.299]]}, "structure_after_r2SCAN": {"cell_angstrom": [10.5, 10.5, 29.0], "elements": "Si O O Si Si O O O O Si O O O Si O Si O Si O O O O Si O Si Si Si Si O O Si O O O Si Si Si Si O O O O Si O O O Si O O O O O O O O Si O O O O O O O O O Si O Si O Si O Si O O O Hf O O Hf O Hf Hf Hf O O Hf Hf O Hf O O O Hf O Hf O O O O O Hf Hf O O Hf O Hf O O O O O O Hf Hf O O Hf O O O O O Hf O Hf O O O Hf O Hf O O O Hf Hf O O Hf O O O O O Sr Sr O O O O Sr O Sr Sr O Eu O Sr Eu O", "tags": "01111010111010101101110001110011001101001000010100111111110111100010000121221121212121122221121111212221221111211112212212112222221221121211212111111111111111111", "positions_angstrom": [[6.169, 8.598, 8.388], [8.99, 9.545, 12.113], [9.699, 3.021, 9.825], [9.86, 9.821, 10.804], [10.343, 5.224, 12.229], [3.147, 6.063, 6.629], [2.92, 5.239, 10.683], [7.966, 6.501, 5.886], [5.293, 8.539, 9.819], [8.347, 5.47, 16.065], [6.664, 1.474, 15.055], [3.481, 0.656, 8.049], [9.145, 6.884, 15.999], [1.668, 5.991, 7.319], [5.987, 9.666, 12.113], [1.436, 3.488, 6.02], [5.839, 6.74, 13.894], [2.255, 9.224, 11.77], [7.749, 8.847, 8.579], [3.826, 2.94, 11.844], [5.283, 0.834, 10.053], [0.946, 10.062, 11.267], [9.06, 3.06, 6.366], [9.16, 4.525, 7.01], [2.323, 1.757, 8.236], [9.622, 3.113, 11.462], [7.72, 0.626, 15.936], [1.836, 6.439, 10.394], [2.502, 4.258, 5.007], [5.231, 5.897, 5.229], [8.652, 7.706, 9.392], [8.887, 4.523, 11.828], [0.892, 1.212, 8.758], [1.892, 6.64, 8.799], [5.086, 9.904, 10.838], [1.992, 9.032, 14.927], [6.396, 6.218, 6.373], [6.15, 5.171, 14.177], [6.425, 4.864, 7.31], [9.197, 1.808, 7.399], [10.412, 5.974, 13.6], [5.918, 7.503, 7.228], [6.14, 3.351, 6.733], [2.119, 2.193, 6.684], [5.834, 2.175, 7.803], [2.861, 2.91, 9.281], [3.899, 4.96, 5.656], [2.407, 7.7, 11.245], [10.445, 3.09, 5.425], [4.702, 3.563, 5.984], [0.622, 3.75, 12.012], [3.486, 10.04, 11.129], [0.392, 6.078, 10.956], [9.471, 1.784, 12.303], [7.731, 5.164, 14.582], [3.569, 3.787, 10.424], [1.088, 0.04, 17.8], [9.283, 0.503, 9.818], [7.493, 2.953, 5.85], [5.195, 4.032, 10.249], [7.786, 7.038, 10.54], [9.989, 8.493, 9.89], [2.372, 9.534, 13.352], [9.209, 6.753, 8.217], [0.376, 6.528, 6.398], [5.028, 0.92, 8.467], [7.259, 5.4, 17.257], [9.854, 1.72, 8.881], [5.696, 10.062, 7.967], [9.309, 6.097, 6.768], [1.32, 4.409, 7.38], [5.526, 3.284, 11.727], [7.846, 9.443, 21.843], [4.384, 0.111, 18.006], [2.592, 1.708, 23.609], [6.096, 3.079, 22.134], [7.296, 0.28, 17.492], [2.628, 5.591, 19.773], [4.348, 5.663, 23.236], [6.168, 0.322, 19.828], [2.596, 3.078, 22.136], [6.0, 9.381, 18.434], [9.595, 8.33, 22.136], [7.948, 9.774, 15.045], [6.098, 4.518, 23.66], [7.86, 1.442, 19.537], [0.67, 1.151, 16.189], [7.844, 6.918, 21.652], [0.848, 5.664, 23.236], [0.843, 6.916, 21.652], [9.596, 6.959, 23.609], [6.006, 8.126, 20.073], [2.701, 9.331, 18.194], [6.097, 9.768, 23.659], [2.664, 4.195, 18.252], [1.248, 7.749, 17.781], [0.816, 2.561, 17.849], [9.705, 2.784, 20.022], [2.593, 6.958, 23.611], [2.089, 7.417, 14.844], [2.595, 8.328, 22.138], [7.847, 5.664, 23.236], [4.34, 6.916, 21.653], [0.823, 5.155, 18.187], [0.846, 0.415, 23.234], [0.846, 9.442, 21.846], [0.827, 1.293, 19.543], [6.199, 5.595, 19.755], [2.595, 0.253, 19.755], [5.879, 4.531, 12.685], [0.842, 1.666, 21.65], [4.409, 2.832, 17.983], [7.816, 2.973, 18.197], [9.688, 3.89, 18.306], [7.836, 6.876, 19.561], [9.596, 9.768, 23.66], [4.339, 1.666, 21.65], [6.062, 4.14, 18.395], [0.847, 4.194, 21.847], [2.596, 9.767, 23.66], [2.579, 2.794, 19.912], [6.093, 1.709, 23.605], [4.399, 5.344, 18.056], [4.35, 6.706, 19.593], [2.598, 4.516, 23.661], [4.346, 0.415, 23.234], [9.593, 1.709, 23.605], [4.346, 4.193, 21.846], [6.093, 6.959, 23.608], [9.596, 3.08, 22.134], [6.006, 2.854, 20.014], [7.846, 0.416, 23.232], [4.345, 9.442, 21.846], [2.599, 8.09, 19.959], [9.502, 0.366, 19.366], [6.095, 8.33, 22.135], [4.307, 1.463, 19.548], [7.841, 1.668, 21.649], [9.249, 5.498, 19.378], [0.862, 6.75, 19.504], [9.597, 4.518, 23.66], [9.648, 7.951, 19.955], [7.847, 4.195, 21.844], [5.238, 4.449, 15.247], [2.544, 4.625, 16.303], [9.567, 9.01, 17.369], [8.456, 7.73, 13.759], [0.554, 9.768, 15.245], [6.568, 2.154, 11.892], [9.221, 1.311, 16.048], [3.034, 9.516, 16.06], [4.192, 6.632, 15.918], [9.527, 4.37, 16.313], [5.679, 6.691, 11.425], [1.644, 1.638, 12.707], [7.488, 8.095, 18.034], [7.582, 0.578, 13.014], [4.424, 8.039, 18.023], [4.372, 2.205, 15.643], [0.815, 5.903, 15.837], [1.984, 1.848, 14.973]]}, "run_times": ["melt and quench of 2 cells with the learned potential PET-MAD, 64 runs (161 atoms): 1,931 to 5,747 s each on 4 vCPUs (AMD EPYC, Intel Xeon).", "r²SCAN relaxation in VASP, 128 runs (161 atoms): 1,063 to 5,224 s each on 16 vCPUs (AMD EPYC, Intel Xeon).", "HSE06 single point in VASP, 4 runs (161 atoms): 1,303 to 2,457 s each on 16 vCPUs (AMD EPYC, Intel Xeon)."]}